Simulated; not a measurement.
{"formula": "Y3In3TiS8", "space_group": "R-3m", "property": "electronic permittivity and Born charges", "method": {"name": "HSE06 perturbation theory, with the ions held, on the structure from r²SCAN+rVV10", "program": "dft", "known_error": "In our tests of HSE06 on 19 crystals without moments, the electronic permittivity was typically 2% from the measured one, and at worst 35% too low."}, "notes": ["HSE06, or a U, can also open a gap in a crystal that is really a metal, and an insulator's response then doesn't apply to it.", "The structure's stability wasn't tested in HSE06."], "caution": "Some of these results are doubtful; see the notes after them.", "structure": {"cell": {"a": 7.699, "c": 22.014}, "sites": [["Y", "9d", 0.5, 0, 0.5], ["In", "9e", 0.5, 0, 0], ["Ti", "3b", 0, 0, 0.5], ["S", "6c", 0, 0, 0.2359], ["S", "18h", 0.1523, 0.8477, 0.5656]], "relaxed_in": "r²SCAN+rVV10", "starting_structure": "a calculated one from the Alexandria database"}, "values": {"electronic_permittivity": null, "refractive_index": null, "principal_refractive_indices": null, "birefringence": null, "reflectance_below_the_gap": null, "electronic_polarisability_Å3_per_formula_unit": null, "electronic_permittivity_tensor": null, "born_charges_e": null}, "ground_state": {"method": "r²SCAN+rVV10", "program": "dft", "energy_above_hull_meV_per_atom": 99, "magnetic_order": "none"}, "notes_on_the_results": {"notes": ["The numbers that follow are only as calculated, and are too unsure to count as results. The response to a field didn't converge with the k-points of our usual mesh, and no finer one was run.", "Electronic permittivity ε∞, with the ions held: 7.37 in the plane of a and b and 9.73 along c, with a mean of 8.16. Well below the gap and above the vibrations, the mean gives a refractive index of 2.857, and the birefringence is 0.404, with the higher index for a field along c.", "Born charges in e, as means over directions: Y +3.69 (principal values +1.76, +3.77 and +5.53), In +2.46 (principal values +1.31, +2.07 and +3.99), Ti +5.49, S1 −2.96, S2 −3.00 (principal values −3.50, −2.79 and −2.72).", "The crystal has no gap in r²SCAN+rVV10, and a separate run found one of 0.30 eV in HSE06.", "Where the gap without exact exchange is narrow or closed, as it is here, HSE06's electronic permittivity can be far off.", "The remaining notes are on the crystal's structure and ground state.", "The ground state's bands, in r²SCAN+rVV10, touch or overlap only slightly, and that functional can close a real gap."]}, "run_times": {"this_property": ["HSE06 single point (15 atoms, 25 k-points): 25 s on 16 vCPUs (Intel Xeon).", "HSE06 DFPT permittivity and Born charges with their ground state (15 atoms, 25 k-points): 10 min on 32 vCPUs (Intel Xeon).", "Together these used 5.5 vCPU-hours."]}}